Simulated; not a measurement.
{"formula": "YPd5Si", "space_group": "P4/mmm", "property": "orbital make-up of the electronic states", "method": {"name": "r²SCAN, with Löwdin's projections of the states", "program": "our DFT code", "known_error": "In our tests on 61 crystals, our DFT code and VASP agreed within 0.05 eV on a centre and 1 point on a share nine times in ten, but another choice of orbitals often changes a share by 10 to 60% of itself, and typically moves a centre by 0.1 eV, or by 0.3 for an early metal's d and 0.7 for a metal's p."}, "notes": ["Our DFT code projects the states on free atoms' orbitals, made orthogonal by Löwdin's method, and our own script averages over energy, so counts and shares are approximate.", "A shell's centre is the mean energy of the middle 80% of its filled states, over all its element's atoms, and its marks are the means around their 10% and 90% points. Its count includes its share of the bonds, so a formally empty shell has one too.", "Energies are from the Fermi level, and states are counted down to −12 eV, or −17 for Y 4d and Si 3p. A shell may have gaps between its marks, so its centre is a mean and needn't be a level. Weight in a distant band can pull a mark far out, and the centre too.", "Densities of states are of both spins, and are converged to about 5%, except beside narrow peaks and in dips. Those at the Fermi level are averaged over about 0.1 eV, so beside a steep edge they take in its tail.", "The d shell of Y is wide enough to take in part of the neighbours' states, so its weight in the filled states and at the Fermi level can be too high."], "caution": "Some of these results are doubtful; see the notes after them.", "structure": {"cell": {"a": 4.009, "c": 7.101}, "sites": [["Y", "1a", 0, 0, 0], ["Pd", "1c", 0.5, 0.5, 0], ["Pd", "4i", 0, 0.5, 0.3016], ["Si", "1d", 0.5, 0.5, 0.5]], "relaxed_in": "r²SCAN", "starting_structure": "a calculated one from the Alexandria database"}, "values": {"filled_shells": {"Y 4d": {"electrons_per_atom": 2.0, "centre_eV": -2.9, "lower_mark_eV": -4.8, "upper_mark_eV": -0.7}, "Pd 4d": {"electrons_per_atom": 9.3, "centre_eV": -3.18, "lower_mark_eV": -4.9, "upper_mark_eV": -1.6}, "Si 3p": {"electrons_per_atom": 2.7, "centre_eV": -4.28, "lower_mark_eV": -5.9, "upper_mark_eV": -1.1}}, "states_at_the_fermi_level_per_eV_per_atom": 0.14, "mean_states_per_eV_per_atom_in_ranges_from_the_fermi_level": {"−1.5 to 0 eV": 0.52, "−0.3 to 0 eV": 0.15, "0 to 0.3 eV": 0.14, "0 to 1.5 eV": 0.24}, "shares_at_the_fermi_level_percent": {"Pd 4d": 26, "Y 4d": 15, "Si 3p": 13, "the rest": 46}, "states_at_the_fermi_level_per_eV_per_atom_of_its_element": {"Y 4d": 0.15, "Pd 4d": 0.049, "Si 3p": 0.13}}, "ground_state": {"method": "r²SCAN", "program": "our DFT code", "energy_above_hull_meV_per_atom": 0, "magnetic_order": "none"}, "notes_on_the_results": {"notes": ["Within 1.5 eV of the Fermi level the density of states, per eV and atom and averaged over about 0.1 eV, is highest (1.07) at −1.25 eV. Within 1.5 eV of the Fermi level it is lowest (0.14) at the Fermi level.", "The rest of the states lies in shells that aren't named, such as most elements' outer s, or in no orbital, as between the atoms. At the Fermi level it is so large that the named shells are a poor description. Most metals' empty p shells aren't projected on, so their neighbours' counts and shares take in part of that weight."]}, "run_times": {"this_property": ["Our DFT code, r²SCAN single point with density of states (7 atoms, 405 k-points, 2,560-point k-mesh for the density of states): 36 s on 4 vCPUs (AMD EPYC)."]}}